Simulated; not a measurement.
{"formula": "MgCo2(PO4)2", "space_group": "P2_1/c", "property": "magnetic ground state among collinear orders", "method": {"name": "r²SCAN+U (U = 2.3 eV on Co)", "program": "dft", "known_error": "On oxides and halides with a U in our tests, it told rightly whether a magnet has a net moment or is an antiferromagnet in 158 of 184, missed measured ordered moments by 0.3 μB on average, and gave an order to 10 of 11 that really have none. Its competing phases and elements may have used one too. Put on one zero, their energies agreed within 0.13 meV per atom in nine of ten, but about one magnetic run in fifty ended in another state."}, "notes": ["The moments are spins alone, and a site's is that within a sphere whose radius is about 0.4 of its atom's shortest bond.", "A label such as O1 counts that element's sites, in the structure's order.", "In our tests on oxides, the gap in r²SCAN with a U missed measured ones by 0.5 eV on average, and was about as often too wide as too narrow."], "caution": "Some of these results are doubtful; see the notes after them.", "structure": {"cell": {"a": 5.08, "b": 8.299, "c": 8.801, "beta": 120.46}, "sites": [["Mg", "2a", 0, 0, 0], ["Co", "4e", 0.0242, 0.1405, 0.6163], ["P", "4e", 0.3394, 0.6941, 0.3012], ["O", "4e", 0.1909, 0.6369, 0.7415], ["O", "4e", 0.196, 0.5791, 0.141], ["O", "4e", 0.2608, 0.6388, 0.4394], ["O", "4e", 0.3139, 0.1948, 0.1221]], "relaxed_in": "r²SCAN+U (U = 2.3 eV on Co)", "starting_structure": "a calculated one from the Materials Project"}, "values": {"magnetic_order": "antiferromagnetic", "kind_of_order_is_decided_in_this_method": true, "net_moment_μB_per_formula_unit": 0.0, "site_moments_μB": {"Co": [2.56, -2.56], "O1": [0.03, -0.03], "O2": [0.06, -0.06]}, "list_of_orders": [{"order": "the ground state's order (spins opposed in none of the Co–Co pairs at 3.03 Å, all at 4.76 Å, half at 5.08 Å and all at 5.19 Å)", "energy_meV_per_magnetic_atom": -3.4}, {"order": "spins opposed in none of the Co–Co pairs at 3.03 Å, all at 4.76 Å, half at 5.08 Å and none at 5.19 Å", "energy_meV_per_magnetic_atom": -3.1}, {"order": "spins opposed in none of the Co–Co pairs at 3.03 Å, half at 4.76 Å, 3/4 at 5.08 Å and all at 5.19 Å", "energy_meV_per_magnetic_atom": -2.8}, {"order": "spins opposed in none of the Co–Co pairs at 3.03 Å, none at 4.76 Å, all at 5.08 Å and all at 5.19 Å", "energy_meV_per_magnetic_atom": -2.2}, {"order": "spins opposed in all of the Co–Co pairs at 3.03 Å, none at 4.76 Å, all at 5.08 Å and none at 5.19 Å", "energy_meV_per_magnetic_atom": -1.5}, {"order": "parallel spins", "energy_meV_per_magnetic_atom": 0}]}, "ground_state": {"method": "r²SCAN+U", "program": "dft", "energy_above_hull_meV_per_atom": 0}, "notes_on_the_results": {"notes": ["By their coarse meshes of k-points, the list's energies can be several meV off.", "Spins are parallel out to 3.03 Å, and opposed in all of the Co–Co pairs at 4.76 Å and in all at 4.84 Å. The spins form (1 0 −2) layers 1.7 to 2.4 Å apart, two up and two down.", "This is the lowest state found from 14 collinear starts. The list's distances and energies, per Co, are from rougher runs with fewer k-points, on the structure relaxed from parallel spins. With the full k-points, and relaxed only where that promised a gain, this state lies 3.4 meV per Co below parallel spins. Relaxing this order promised next to no gain, so its structure is the one to which the parallel start relaxed. The list leaves out further states, from −1.7 up.", "The electrons with a U may settle in several states, and this is the lowest that a search found in this cell."]}}